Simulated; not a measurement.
{"formula": "SnO2", "crystal": "SnO2", "space_group": "P4_2/mnm", "property": "how much a point defect lowers the lattice thermal conductivity", "of": {"defect": "Ni on Sn's site", "site": "2a (0, 0, 0)", "charge": 0, "unpaired_electrons": 0, "guest's_distance_from_that_site_in_r²SCAN_Å": 0.0, "masses_amu": {"Ni": 58.7, "Sn": 118.7}, "1e20_per_cm3_as_percent_of_the_atoms": 0.12}, "series": ["Defects on Sn's site in SnO2, at a charge of 0, as scatterers of heat", "Ni on Sn's site in SnO2, at each charge, as a scatterer of heat", "Ni on Sn's site in different crystals, at a charge of 0, as a scatterer of heat"], "method": {"programs": "VASP 6.6.1 for the forces, phono3py 4.13 for three-phonon scattering and the Boltzmann equation, FourPhonon 1.3 for four-phonon scattering, and our own scripts for the sum over the three lowest branches, isotope scattering (by Tamura's formula), relaxations, force constants and T-matrix", "steps": ["The defect's spin and starting structure were taken from a separate search of ours in VASP, among several structures. By that search's energies in r²SCAN, set against HSE06's band edges, this is its stable charge for Fermi levels from 0.2 to 2.01 eV above the valence-band top, in a gap of 2.85 eV.", "It was relaxed in r²SCAN in supercells of 72 and 192 sites, and from r²SCAN's structure in HSE06 and in PBEsol in 72, each at that method's own lattice constants. Its distances and stretching constants are given for the large supercell in r²SCAN, and for the small one in the other two.", "In each of those, force constants were calculated for the guest and its first neighbours, and for any far-moved or spin-bearing atoms and their neighbours, by moves of ±0.02 Å, with symmetry used for equivalent atoms. In r²SCAN's small supercell that was done for the nearest 9 atoms, out to about the second neighbours, and every method takes the outer ones' part from there. HSE06 and PBEsol take the change from the small supercell to the large one from r²SCAN. Further out, to about 9 Å, the change in the force constants comes from the defect's strain and the pure crystal's third-order constants.", "Each phonon's rate of scattering is the T-matrix's, which holds to all orders for one defect in an endless crystal (after Mingo and others, 2010). It's averaged over the defect's orientations, multiplied by the concentration, and added to the phonon's other rates. A rate that is given for a frequency is a weighted mean over the phonons within about 12% of it, each scaled to it as the fourth power (or within about 20% and as the square, for the pure crystal's). So near a sharp resonance it can be far from the rate at that very frequency. Mass and bonds interfere, so their separate parts don't add up to the whole. A resonance here is a frequency at which one scattering channel's phase shift rises through an odd multiple of π/2, where that channel scatters as strongly as it can. It may be sharp or very broad, and is counted only if the shift goes on by at least 0.1π before it falls back. The shifts are found with the crystal's spectrum smoothed over about 0.2% of its highest frequency, so a resonance that needs a sharper feature of that spectrum, such as a flat band's edge, isn't counted. In 200 tests on coarser grids of frequencies and wavevectors, 96% gave the same result within 3%. In the others the lowest resonance moved by up to 60%, or was found on only one grid.", "The pure crystal was relaxed in each method, at 0 K and with no thermal expansion. HSE06's was relaxed in r²SCAN with the hybrid's change in the forces and stress added, as found in a supercell of 72 atoms.", "Its harmonic force constants come from moving each atom by ±0.02 Å, in r²SCAN in a supercell of 192 atoms. HSE06's and PBEsol's are those, plus the method's own difference from r²SCAN in 72 atoms. Each supercell has one k-point, away from Γ, and a cutoff of 420 eV. The dipoles' long-range part has VASP's Born charges in PBEsol, and the electronic permittivity in r²SCAN from our DFT code. It's multiplied by 1.06 in HSE06 and 0.89 in PBEsol, as fitted to their distant force constants.", "Its third- and fourth-order constants were fitted to the forces in small, randomly shaken supercells, in r²SCAN and in PBEsol. HSE06 has no fit of its own. It takes r²SCAN's, with the third order multiplied by 1.00, the ratio of the two methods' cubic forces in one shaken supercell.", "The conductivity is the lattice's alone, with three-phonon, four-phonon and natural isotope scattering, and is a mean over directions unless one is named. Relaxation times were summed over a mesh of 7,225 wavevectors, except in the three lowest branches, which our own script summed over 6,000 distinct ones that crowd towards Γ. There the three- and four-phonon rates are interpolated, with the three-phonon ones near Γ calculated on meshes two and four times as fine. For longer waves than were calculated, both are taken to fall as the square of the frequency. What the full solution of the Boltzmann equation adds to the relaxation times' result was taken from a mesh of 1,053 wavevectors, and the tunnelling between branches was added."], "known_error": "This method missed our pass mark against measurements at 300 K. For 11 impurities that give few free carriers, r²SCAN's added thermal resistivity is typically off by a factor of 1.6, either way, where the mark was 1.5. The worst three are off by 2.5 to 3, and the conductivity itself typically by 22%. Of 21 pairs of their samples that differ clearly, 15 are in the right order. A twelfth impurity gave no result. No oxide is in that check. The change in the force constants is cut off beyond the nearest atoms, in every method alike. Against r²SCAN's own forces for a frozen sound wave, on ten dopants, that put the bonds' part of the scattering off by about 10% in the middle of the acoustic band, and by a typical factor of 1.5 (2.7 at worst) at the lowest frequencies tested, either way. Against published calculations of 12 defects, r²SCAN's added resistivity is within 40% for nine. For three shallow dopants it's about two to four times smaller than theirs, which we haven't explained."}, "results": {"r²SCAN": {"mean_conductivity_at_300_K_W_per_m_K": {"pure": 47.4, "1e17 per cm³": 47.4, "1e18 per cm³": 47.3, "1e19 per cm³": 46.2, "1e20 per cm³": 39.2, "1e21 per cm³": 22.1}, "defects_per_cm3_that_lower_it_by": {"a tenth": 4.8e+19, "half": 8.1e+20}, "with_1e20_defects_per_cm3": {"fall_at_300_K_percent": 17, "added_thermal_resistivity_at_300_K_m_K_per_kW": 4.4, "conductivity_at_300_K_with_part_of_the_scattering_W_per_m_K": {"the change of mass alone": 43.2, "the change of the bonds alone": 40.7}, "other_conductivities_W_per_m_K": {"across c, at 300 K": {"pure": 41.5, "with_defects": 35.1}, "along c, at 300 K": {"pure": 59.2, "with_defects": 47.3}, "at 200 K": {"pure": 80.8, "with_defects": 60.7}, "at 400 K": {"pure": 33.2, "with_defects": 28.8}, "at 600 K": {"pure": 20.8, "with_defects": 19.0}, "with boundaries that limit free paths to 20 nm, at 300 K": {"pure": 12.1, "with_defects": 10.5}, "with boundaries that limit free paths to 100 nm, at 300 K": {"pure": 23.9, "with_defects": 19.4}, "with boundaries that limit free paths to 1000 nm, at 300 K": {"pure": 37.8, "with_defects": 30.3}}, "below_which_half_of_the_heat_is_carried_by_relaxation_times_at_300_K": {"frequency_THz": {"pure": 3.1}, "free_path_nm": {"pure": 80}}, "mean_scattering_rates_of_phonons_at_300_K_per_ns": {"1.5 THz": {"by_the_defects": 0.6, "by_their_mass_alone": 0.2, "by_their_bonds_alone": 0.35, "in_the_pure_crystal": 15}, "2 THz": {"by_the_defects": 1.9, "by_their_mass_alone": 0.66, "by_their_bonds_alone": 1.1, "in_the_pure_crystal": 26}, "3 THz": {"by_the_defects": 21, "by_their_mass_alone": 4.3, "by_their_bonds_alone": 18, "in_the_pure_crystal": 52}, "4 THz": {"by_the_defects": 54, "by_their_mass_alone": 21, "by_their_bonds_alone": 52, "in_the_pure_crystal": 90}, "6 THz": {"by_the_defects": 84, "by_their_mass_alone": 40, "by_their_bonds_alone": 60, "in_the_pure_crystal": 170}, "8 THz": {"by_the_defects": 80, "by_their_mass_alone": 34, "by_their_bonds_alone": 77, "in_the_pure_crystal": 230}}}, "lowest_resonance": {"frequency_THz": 4.5}, "the_guest's_neighbours": [{"to": "4 O", "distance_Å": 1.93, "stretching_constant_eV_per_Å2": 5.1}, {"to": "2 O", "distance_Å": 1.94, "stretching_constant_eV_per_Å2": 3.8}], "Sn's_neighbours_in_the_pure_crystal": [{"to": "6 O", "distance_Å": 2.07, "stretching_constant_eV_per_Å2": 7.8}], "principal_stiffnesses_against_moving_that_atom_alone_eV_per_Å2": {"Ni": [21.5, 24.6, 30.0], "Sn in the pure crystal": [20.3, 25.1, 33.6]}}, "HSE06": {"mean_conductivity_at_300_K_W_per_m_K": {"pure": 47.9, "1e17 per cm³": 47.9, "1e18 per cm³": 47.8, "1e19 per cm³": 46.9, "1e20 per cm³": 40.1, "1e21 per cm³": 22.9}, "defects_per_cm3_that_lower_it_by": {"a tenth": 5.3e+19, "half": 8.7e+20}, "with_1e20_defects_per_cm3": {"fall_at_300_K_percent": 16, "added_thermal_resistivity_at_300_K_m_K_per_kW": 4.1, "conductivity_at_300_K_with_part_of_the_scattering_W_per_m_K": {"the change of mass alone": 43.8, "the change of the bonds alone": 41.7}, "other_conductivities_W_per_m_K": {"across c, at 300 K": {"pure": 41.7, "with_defects": 35.7}, "along c, at 300 K": {"pure": 60.4, "with_defects": 48.9}, "at 200 K": {"pure": 82.1, "with_defects": 62.6}, "at 400 K": {"pure": 33.6, "with_defects": 29.5}, "at 600 K": {"pure": 21.0, "with_defects": 19.3}, "with boundaries that limit free paths to 20 nm, at 300 K": {"pure": 12.4, "with_defects": 10.8}, "with boundaries that limit free paths to 100 nm, at 300 K": {"pure": 24.1, "with_defects": 19.8}, "with boundaries that limit free paths to 1000 nm, at 300 K": {"pure": 38.1, "with_defects": 31.0}}, "below_which_half_of_the_heat_is_carried_by_relaxation_times_at_300_K": {"frequency_THz": {"pure": 3.1}, "free_path_nm": {"pure": 83}}, "mean_scattering_rates_of_phonons_at_300_K_per_ns": {"1.5 THz": {"by_the_defects": 0.56, "by_their_mass_alone": 0.19, "by_their_bonds_alone": 0.32, "in_the_pure_crystal": 14}, "2 THz": {"by_the_defects": 1.8, "by_their_mass_alone": 0.65, "by_their_bonds_alone": 1.1, "in_the_pure_crystal": 25}, "3 THz": {"by_the_defects": 18, "by_their_mass_alone": 4.1, "by_their_bonds_alone": 14, "in_the_pure_crystal": 51}, "4 THz": {"by_the_defects": 53, "by_their_mass_alone": 20, "by_their_bonds_alone": 50, "in_the_pure_crystal": 90}, "6 THz": {"by_the_defects": 82, "by_their_mass_alone": 40, "by_their_bonds_alone": 57, "in_the_pure_crystal": 170}, "8 THz": {"by_the_defects": 78, "by_their_mass_alone": 29, "by_their_bonds_alone": 80, "in_the_pure_crystal": 220}}}, "lowest_resonance": {"frequency_THz": 4.5}, "the_guest's_neighbours": [{"to": "4 O", "distance_Å": 1.92, "stretching_constant_eV_per_Å2": 4.9}, {"to": "2 O", "distance_Å": 1.93, "stretching_constant_eV_per_Å2": 3.7}], "Sn's_neighbours_in_the_pure_crystal": [{"to": "6 O", "distance_Å": 2.06, "stretching_constant_eV_per_Å2": 7.6}], "principal_stiffnesses_against_moving_that_atom_alone_eV_per_Å2": {"Ni": [23.2, 26.7, 32.0], "Sn in the pure crystal": [20.4, 24.5, 33.9]}}, "PBEsol": {"mean_conductivity_at_300_K_W_per_m_K": {"pure": 38.6, "1e17 per cm³": 38.6, "1e18 per cm³": 38.5, "1e19 per cm³": 37.6, "1e20 per cm³": 31.7, "1e21 per cm³": 17.9}, "defects_per_cm3_that_lower_it_by": {"a tenth": 4.6e+19, "half": 7.9e+20}, "with_1e20_defects_per_cm3": {"fall_at_300_K_percent": 18, "added_thermal_resistivity_at_300_K_m_K_per_kW": 5.7, "conductivity_at_300_K_with_part_of_the_scattering_W_per_m_K": {"the change of mass alone": 35.4, "the change of the bonds alone": 32.7}, "other_conductivities_W_per_m_K": {"across c, at 300 K": {"pure": 33.7, "with_defects": 28.5}, "along c, at 300 K": {"pure": 48.3, "with_defects": 38.1}, "at 200 K": {"pure": 65.4, "with_defects": 48.6}, "at 400 K": {"pure": 27.1, "with_defects": 23.4}, "at 600 K": {"pure": 16.9, "with_defects": 15.4}, "with boundaries that limit free paths to 20 nm, at 300 K": {"pure": 10.9, "with_defects": 9.38}, "with boundaries that limit free paths to 100 nm, at 300 K": {"pure": 20.7, "with_defects": 16.6}, "with boundaries that limit free paths to 1000 nm, at 300 K": {"pure": 31.4, "with_defects": 25.0}}, "below_which_half_of_the_heat_is_carried_by_relaxation_times_at_300_K": {"frequency_THz": {"pure": 3.0}, "free_path_nm": {"pure": 68}}, "mean_scattering_rates_of_phonons_at_300_K_per_ns": {"1.5 THz": {"by_the_defects": 0.78, "by_their_mass_alone": 0.23, "by_their_bonds_alone": 0.49, "in_the_pure_crystal": 19}, "2 THz": {"by_the_defects": 2.6, "by_their_mass_alone": 0.82, "by_their_bonds_alone": 1.7, "in_the_pure_crystal": 33}, "3 THz": {"by_the_defects": 43, "by_their_mass_alone": 6.5, "by_their_bonds_alone": 40, "in_the_pure_crystal": 65}, "4 THz": {"by_the_defects": 63, "by_their_mass_alone": 26, "by_their_bonds_alone": 63, "in_the_pure_crystal": 110}, "6 THz": {"by_the_defects": 79, "by_their_mass_alone": 28, "by_their_bonds_alone": 65, "in_the_pure_crystal": 170}, "8 THz": {"by_the_defects": 81, "by_their_mass_alone": 51, "by_their_bonds_alone": 57, "in_the_pure_crystal": 310}}}, "lowest_resonance": {"frequency_THz": 4.2}, "the_guest's_neighbours": [{"to": "4 O", "distance_Å": 1.93, "stretching_constant_eV_per_Å2": 4.7}, {"to": "2 O", "distance_Å": 1.94, "stretching_constant_eV_per_Å2": 3.7}], "Sn's_neighbours_in_the_pure_crystal": [{"to": "6 O", "distance_Å": 2.07, "stretching_constant_eV_per_Å2": 7.3}], "principal_stiffnesses_against_moving_that_atom_alone_eV_per_Å2": {"Ni": [20.4, 23.6, 29.2], "Sn in the pure crystal": [18.6, 22.7, 31.2]}}}, "agreement": "At 300 K, 1e20 of these defects per cm³ lower the mean conductivity by 17% in r²SCAN, 16% in HSE06 and 18% in PBEsol. So the methods roughly agree on the added resistivity, whose largest value is 1.39 times the smallest. Beside that of the Sn that it replaces, the guest's mean stiffness is 4% lower in r²SCAN, 4% higher in HSE06 and 1% higher in PBEsol, so they disagree on that change's sign. In every method the change of the bonds alone scatters more than that of mass. The lowest resonance is at 4.5 THz in r²SCAN, 4.5 THz in HSE06 and 4.2 THz in PBEsol.", "structure": {"host": {"cell_in_Å": {"r²SCAN": {"a": 4.765, "c": 3.207}, "HSE06": {"a": 4.756, "c": 3.194}, "PBEsol": {"a": 4.772, "c": 3.216}}, "sites_in_r²SCAN": [["Sn", "2a", 0.0, 0.0, 0.0], ["O", "4f", 0.3058, 0.3058, 0.0]], "starting_structure": "a measured one from the Crystallography Open Database"}, "the_guest's_place_in_r²SCAN_as_fractions_of_the_cell": [0.0, 0.0, 0.0], "nearby_atoms_in_r²SCAN_in_Å_from_the_guest_with_x_along_a_and_y_in_the_plane_of_a_and_b": [["Ni", 0.0, 0.0, 0.0], ["O", 0.88, -0.88, 1.47], ["O", -0.88, 0.88, 1.47], ["O", 0.88, -0.88, -1.47], ["O", -0.88, 0.88, -1.47], ["O", 1.37, 1.37, 0.0], ["O", -1.37, -1.37, 0.0], ["Sn", 0.0, 0.0, 3.14], ["Sn", 0.0, 0.0, -3.14]]}, "notes": {"on all the methods": ["These values are for this defect alone, spread at random, with no clusters or precipitates. The higher concentrations may be far more than the crystal can dissolve.", "Spin–orbit coupling is left out.", "In r²SCAN, the added resistivity at 1e20 per cm³ changes by 1.9% without the finest mesh of wavevectors, by relaxation times, and by 9.6% if the second neighbours' own force constants come from the strain alone.", "The pure crystal's own force constants and scattering rates were calculated once beforehand, in 563 core-hours, which the runs below leave out."]}, "run_times": ["r²SCAN relaxation in VASP (72 atoms): 1,227 s on 16 vCPUs (AMD EPYC).", "r²SCAN force constants in VASP (72 atoms): 2,917 s on 16 vCPUs (Intel Xeon).", "the change in the force constants, and the supercell's stability, 4 runs: 1 to 3 s each on 4 vCPUs (AMD EPYC, Intel Xeon).", "r²SCAN relaxation in VASP (192 atoms): 8,862 s on 32 vCPUs (Intel Xeon).", "r²SCAN force constants in VASP, 3 runs (192 atoms): 4,196 to 4,595 s each on 32 vCPUs (AMD EPYC, Intel Xeon).", "the T-matrix, and the Boltzmann equation in phono3py, 3 runs: 242 to 258 s each on 16 vCPUs (Intel Xeon).", "the scattering's phase shifts, for any resonances, 3 runs: 77 to 88 s each on 16 vCPUs (AMD EPYC).", "HSE06 relaxation in VASP (72 atoms): 883 s on 32 vCPUs (Intel Xeon).", "HSE06 force constants in VASP, 3 runs (72 atoms): 1,366 to 1,913 s each on 32 vCPUs (AMD EPYC).", "PBEsol relaxation in VASP (72 atoms): 252 s on 16 vCPUs (Intel Xeon).", "PBEsol force constants in VASP (72 atoms): 1,179 s on 16 vCPUs (AMD EPYC)."]}